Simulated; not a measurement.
{"formula": "Ti2VAl3", "space_group": "Cmmm", "property": "Bader charges", "method": {"name": "r²SCAN, with Bader's analysis of the density", "program": "our DFT code", "known_error": "In our tests on over 100 crystals, our DFT code's and VASP's mean charges of an element differed by 0.01 e in the median, and by about 0.3 e at most, in perchlorates, where our DFT code's match a calculation with all the electrons."}, "notes": ["Sites are numbered by element in the order of the structure's list, and are given only where an element's atoms differ by 0.05 e or more.", "A Bader charge is not an oxidation state: in a salt it's usually smaller, and in an alloy it also counts how the atoms share the space.", "Our own script averages the atoms' charges, and gives any maximum of the density on a bond between two like atoms of a non-metal or metalloid to those atoms.", "Electrons between the atoms, as in an electride, count as an atom's unless the density has a maximum there.", "The remaining notes are on the crystal's structure and ground state.", "r²SCAN can give a metal moments that are too large, or that the real one lacks, and can choose the wrong order."], "structure": {"cell": {"a": 3.957, "b": 11.754, "c": 4.031}, "sites": [["Ti", "4i", 0, 0.3378, 0], ["V", "2a", 0, 0, 0], ["Al", "2c", 0.5, 0, 0.5], ["Al", "4j", 0, 0.1657, 0.5]], "relaxed_in": "r²SCAN", "starting_structure": "a calculated one from the Alexandria database"}, "values": {"mean_charges_e": {"Ti": 0.83, "V": 0.11, "Al": -0.59}, "charges_of_unlike_sites_e": {"Al1": -0.54, "Al2": -0.61}, "mean_basin_volumes_Å3": {"Ti": 12.5, "V": 14.9, "Al": 18.0}}, "ground_state": {"method": "r²SCAN", "program": "our DFT code", "energy_above_hull_meV_per_atom": 7, "magnetic_order": "antiferromagnetic"}, "run_times": {"this_property": ["Our DFT code, r²SCAN single point with Bader charges (12 atoms, 540 k-points, spin-polarised): 29 s on 16 vCPUs (AMD EPYC)."]}}